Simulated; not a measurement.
{"formula": "MgSb4Se7", "space_group": "P-3m1", "property": "orbital make-up of the electronic states", "method": {"name": "r²SCAN+rVV10, with Löwdin's projections of the states", "program": "our DFT code", "known_error": "In our tests on 61 crystals, our DFT code and VASP agreed within 0.05 eV on a centre and 1 point on a share nine times in ten, but another choice of orbitals often changes a share by 10 to 60% of itself, and typically moves a centre by 0.1 eV, or by 0.3 for an early metal's d and 0.7 for a metal's p."}, "notes": ["Our DFT code projects the states on free atoms' orbitals, made orthogonal by Löwdin's method, and our own script averages over energy, so counts and shares are approximate.", "A shell's centre is the mean energy of the middle 80% of its filled states, over all its element's atoms, and its marks are the means around their 10% and 90% points. Its count includes its share of the bonds, so a formally empty shell has one too.", "Energies are from the valence-band top, and states are counted down to −17 eV. A shell may have gaps between its marks, so its centre is a mean and needn't be a level. Weight in a distant band can pull a mark far out, and the centre too.", "The shares of the highest filled and the lowest empty state are means over any states that are degenerate with them. Those within 0.3 eV can differ, since a flatter band nearby can outweigh that state.", "The rest of the states lies in shells that aren't named, such as most elements' outer s, or in no orbital, as between the atoms. Most metals' empty p shells aren't projected on, so their neighbours' counts and shares take in part of that weight.", "These states are calculated without spin–orbit coupling, which would split Sb 5p and Se 4p, and could mix or swap the make-up of the band edges.", "The remaining notes are on the crystal's structure and ground state.", "The ground state's two gaps alone don't show whether spin–orbit coupling has inverted the bands.", "With spin–orbit coupling a gap in r²SCAN+rVV10 is usually too narrow, unless the bands are inverted, so it needn't be nearer the real one than the gap without."], "caution": "The crystal's structure or ground state is in some doubt; see the notes after the results.", "structure": {"cell": {"a": 4.014, "c": 22.511}, "sites": [["Mg", "1a", 0, 0, 0], ["Sb", "2d", "1/3", "2/3", 0.1526], ["Sb", "2d", "1/3", "2/3", 0.4164], ["Se", "1b", 0, 0, 0.5], ["Se", "2c", 0, 0, 0.2204], ["Se", "2d", "1/3", "2/3", 0.6525], ["Se", "2d", "1/3", "2/3", 0.934]], "relaxed_in": "r²SCAN+rVV10", "starting_structure": "a calculated one from the Alexandria database"}, "values": {"filled_shells": {"Sb 5s": {"electrons_per_atom": 1.9, "centre_eV": -8.76, "lower_mark_eV": -12.8, "upper_mark_eV": -1.3}, "Sb 5p": {"electrons_per_atom": 2.5, "centre_eV": null, "lower_mark_eV": null, "upper_mark_eV": -2.4}, "Se 4p": {"electrons_per_atom": 4.6, "centre_eV": -3.15, "lower_mark_eV": -6.2, "upper_mark_eV": -1.1}}, "shares_within_0.3_eV_of_the_valence_band_top_percent": {"Se 4p": 71, "Sb 5s": 19, "Sb 5p": 6, "the rest": 4}, "shares_within_0.3_eV_of_the_conduction_band_bottom_percent": {"Sb 5p": 58, "Se 4p": 19, "Sb 5s": 4, "the rest": 19}, "shares_of_the_highest_filled_state_percent": {"Se 4p": 73, "Sb 5s": 20, "Sb 5p": 2, "the rest": 5}, "shares_of_the_lowest_empty_state_percent": {"Sb 5p": 63, "Se 4p": 11, "Sb 5s": 3, "the rest": 24}}, "ground_state": {"method": "r²SCAN+rVV10", "program": "our DFT code", "energy_above_hull_meV_per_atom": 24, "magnetic_order": "none"}, "notes_on_the_results": {"notes": ["Part of Sb 5p lies far down, among the s bands, which pull its lower mark down to −11.6 eV, and can pull its centre too, which comes out at −4.73 eV, so neither is given as a value.", "The remaining notes are on the crystal's structure and ground state.", "In r²SCAN+rVV10, a gap as narrow as this crystal's is often half the real one, or less."]}, "run_times": {"this_property": ["Our DFT code, r²SCAN+rVV10 single point with density of states (12 atoms, 243 k-points, 768-point k-mesh for the density of states): 28 s on 16 vCPUs (AMD EPYC)."]}}